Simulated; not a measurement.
{"formula": "NaAuF4", "space_group": "I4/mcm", "property": "electronic permittivity and Born charges", "method": {"name": "HSE06 perturbation theory, with the ions held, on the structure from r²SCAN", "program": "dft", "known_error": "In our tests of HSE06 on 19 crystals without moments, the electronic permittivity was typically 2% from the measured one, and at worst 35% too low."}, "notes": ["The indices and the reflectance, at normal incidence, hold well below the gap and above the vibrations, and the polarisability is by Clausius and Mossotti's relation. A single permittivity is a mean over directions, and the single index and the reflectance follow from the mean electronic permittivity. The principal indices are listed lowest first, and the birefringence is their spread.", "Tensors have x along a and y in the plane of a and b, and a Born tensor is that of the atom at its site's listed position, with a row for each direction of the field.", "The structure's stability wasn't tested in HSE06.", "The values leave out spin–orbit coupling.", "The remaining notes are on the crystal's structure and ground state.", "In our tests on compounds of Rh, Ir, Pd, Pt or Au with oxygen or a halogen, the gap in r²SCAN was typically 30 to 50% narrower than HSE06's, which may itself be too wide."], "caution": "The crystal's structure or ground state is in some doubt; see the notes after the results.", "structure": {"cell": {"a": 5.614, "c": 10.438}, "sites": [["Na", "4a", 0, 0, 0.25], ["Au", "4d", 0, 0.5, 0], ["F", "16l", 0.1736, 0.6736, 0.1305]], "relaxed_in": "r²SCAN", "starting_structure": "a measured one from the Crystallography Open Database"}, "values": {"electronic_permittivity": 2.38, "refractive_index": 1.54, "principal_refractive_indices": [1.528, 1.528, 1.572], "birefringence": 0.044, "reflectance_below_the_gap": 0.046, "electronic_polarisability_Å3_per_formula_unit": 6.19, "electronic_permittivity_tensor": [[2.34, 0, 0], [0, 2.34, 0], [0, 0, 2.47]], "born_charges_e": [{"site": "Na", "mean": 1.23, "tensor": [[1.16, 0, 0], [0, 1.16, 0], [0, 0, 1.37]]}, {"site": "Au", "mean": 2.31, "tensor": [[2.22, 0.74, 0], [0.74, 2.22, 0], [0, 0, 2.5]]}, {"site": "F", "mean": -0.89, "tensor": [[-0.85, -0.32, -0.38], [-0.32, -0.85, -0.38], [-0.35, -0.35, -0.97]]}]}, "ground_state": {"method": "r²SCAN", "program": "dft", "energy_above_hull_meV_per_atom": 0, "magnetic_order": "none"}, "notes_on_the_results": {"notes": ["The remaining notes are on the crystal's structure and ground state.", "Learned potentials relaxed some other structures of this formula and put them higher, and DFT didn't calculate them, so one may still be lower."]}, "run_times": {"this_property": ["HSE06 single point (12 atoms, 32 k-points): 15 s on 16 vCPUs (Intel Xeon).", "HSE06 DFPT permittivity and Born charges with their ground state (12 atoms, 32 k-points, further k-points of its own for the field's response): 38 s on 16 vCPUs (Intel Xeon).", "Together these used 14 vCPU-minutes."]}}